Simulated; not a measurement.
{"formula": "NiTi(PO4)2", "space_group": "P2_1/m", "property": "Bader charges", "method": {"name": "r²SCAN+U (U = 2.4 eV on Ni and 1.4 eV on Ti), with Bader's analysis of the density", "program": "our DFT code", "known_error": "In our tests on over 100 crystals, our DFT code's and VASP's mean charges of an element differed by 0.01 e in the median, and by about 0.3 e at most, in perchlorates, where our DFT code's match a calculation with all the electrons."}, "notes": ["Sites are numbered by element in the order of the structure's list, and are given only where an element's atoms differ by 0.05 e or more.", "A Bader charge is not an oxidation state: in a salt it's usually smaller, and in an alloy it also counts how the atoms share the space.", "Our own script averages the atoms' charges, and gives any maximum of the density on a bond between two like atoms of a non-metal or metalloid to those atoms.", "The remaining notes are on the crystal's structure and ground state.", "In our tests on oxides of divalent Mn or Ni, the gap in r²SCAN with a U was mostly too narrow, by up to 1.8 eV.", "r²SCAN+U can choose the wrong magnetic order, or give one to a crystal that really has none."], "structure": {"cell": {"a": 4.815, "b": 5.795, "c": 9.826, "beta": 91.04}, "sites": [["Ni", "2e", 0.0485, 0.25, 0.2726], ["Ti", "2e", 0.4592, 0.25, 0.7728], ["P", "2e", 0.5763, 0.25, 0.0951], ["P", "2e", 0.8798, 0.25, 0.5924], ["O", "2e", 0.1887, 0.25, 0.6323], ["O", "2e", 0.2674, 0.25, 0.1073], ["O", "2e", 0.6539, 0.25, 0.9435], ["O", "2e", 0.8362, 0.25, 0.4423], ["O", "4f", 0.2709, 0.5482, 0.3319], ["O", "4f", 0.2784, 0.5412, 0.8313]], "relaxed_in": "r²SCAN+U (U = 2.4 eV on Ni and 1.4 eV on Ti)", "starting_structure": "a calculated one from the Materials Project"}, "values": {"mean_charges_e": {"Ni": 1.45, "Ti": 2.45, "P": 3.88, "O": -1.46}, "charges_of_unlike_sites_e": {"O1": -1.43, "O2": -1.5, "O3": -1.43, "O4": -1.51, "O5": -1.45, "O6": -1.44}, "mean_basin_volumes_Å3": {"Ni": 9.3, "Ti": 7.1, "P": 2.8, "O": 14.4}}, "ground_state": {"method": "r²SCAN+U", "program": "our DFT code", "energy_above_hull_meV_per_atom": 32, "magnetic_order": "antiferromagnetic"}, "notes_on_the_results": {"notes": ["The remaining notes are on the crystal's structure and ground state.", "Another structure of this formula, one from the Materials Project in space group R3, lies 8 meV per atom below the crystal."]}, "run_times": {"this_property": ["Our DFT code, r²SCAN+U single point with Bader charges (48 atoms, 72 k-points, spin-polarised): 2.6 min on 16 vCPUs (AMD EPYC)."]}}